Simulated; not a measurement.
{"reaction": "[Ga(H₂O)₆]³⁺ + C₂H₃N₃ ⇌ [Ga(C₂H₃N₃)(H₂O)₅]³⁺ + H₂O", "what": "Binding of C₂H₃N₃, to give Ga(III) with 1 × 1,2,3-triazole, at a net charge of +3", "ligand": {"name": "1,2,3-triazole", "as_a_neutral_molecule": "C₂H₃N₃", "SMILES_without_its_movable_protons,_and_with_its_donors_numbered": "c1c[n-:1][n:2][n:3]1"}, "about": "An equilibrium in water at 25 °C and infinite dilution, of the sort that decides what wet etches, cleans and polishes dissolve and keep in solution. A complex here has one central atom, and is given in its lowest form found, with whatever number of bound waters that has. Ions and ligands are crossed to fill series, so many of these species would really precipitate, polymerise or react further, or form too slowly to be seen, and none of that is considered.", "series": ["Binding of C₂H₃N₃, to give M(III) with 1 × 1,2,3-triazole, at a net charge of +3", "Binding of L, with a charge of 0, to give Ga(III) with 1 × L, at a net charge of +3", "Binding of C₂H₃N₃, to give Ga(III) with n × 1,2,3-triazole, at a net charge of +3"], "method": {"solvent": "There are two models of the water, both inside a continuum. The fuller one gives each solute 12 explicit outer waters, beyond any that are bound to its centre. The other has no outer waters. The continuum has no hydrogen bonds, and hydrates small or highly charged ions too weakly, so without outer waters a reaction that neutralises charge is often too favourable by many powers of ten.", "structures": "The learned potential OrbMol-v2, with a cheap continuum and corrections from DFT, searched the number of bound waters, the donors, the protons' places, the shape and the conformation. The lowest forms were then relaxed in B3LYP-D4 by PySCF, in C-PCM water with SMD's radii, with def2-SVP on H to F, def2-TZVP on heavier atoms (less the main groups' f functions), and diffuse functions on N, chalcogens and halogens. They were ranked by their free energy in ωB97M-V, the main method, less 8 kJ/mol for each bound water, which is our estimate of its gain from outer waters. The lowest was given outer waters, as were any close second and any likely form with one or two more bound waters, which may last only among outer ones. The lowest of those was then taken, by that method and the potential's vibrations, or by DFT's own where those were in doubt. It's used in every method. The model with no outer waters uses the form from which that cluster was begun, which needn't be its own lowest. Except under its clusters, a species is described below as it is with no outer waters.", "outer_waters": "The learned potential searched about 250 arrangements of the outer waters on that form, and B3LYP-D4 relaxed the whole of the likeliest cluster in which the solute keeps its protons and ligands. Its vibrations are from one-sided differences of DFT's forces, less the potential's estimate of their anharmonic error. A solute X has the chemical potential of X(H₂O)₁₂, less that of (H₂O)₁₂ at a twelfth of the liquid's concentration. One minimum so stands for the liquid's many arrangements. Bound waters may come off as it relaxes, which leaves more than 12 outer ones, and those further ones are subtracted at water's own chemical potential. The solute's conformation isn't searched again among the waters, so it may keep an inner hydrogen bond that they would really open. A free ligand, or an ion with only water's ligands, usually has the mean of two or three independent searches. Any CCSD(T) value with outer waters is ωB97M-V's, plus what CCSD(T) changes in the reaction without them, in which each proton is for this counted as H₃O⁺ less H₂O. There is none if a species has another form among the waters.", "free_energies": "All methods share the terms for nuclear motion: a rigid rotor with B3LYP-D4's unscaled harmonic vibrations, from differences of its forces, with Grimme's free-rotor entropy for modes under about 100 cm⁻¹. Small imaginary wavenumbers, which waters' nearly free turns often give, count as real. The terms include the spin's multiplicity and the symmetry number, which for a complex and its clusters is that of its donors on the nearest ideal polyhedron, halved if it's chiral and its ligand isn't. A linear complex has the whole molecule's, if that is larger. Other forms, conformers and orbital degeneracy aren't counted. Solutes are at 1 mol/L, and water is the pure liquid.", "energies": "Final energies are single points by PySCF, in the def2-TZVPD basis with density fitting, in SMD's continuum of water at 25 °C, with SMD18's radii for Br and I and at least 2 Å for each metal. Elements past Kr have def2's scalar-relativistic core potentials, and there is no other relativity, no spin–orbit coupling and no counterpoise correction. The second continuum is C-PCM, with 1.2 times the van der Waals radii (1.32 Å for H, and at least 2.4 Å for metals) and no surface tensions. The values in a vacuum are on the same structures. There most ions with two or more negative charges don't bind their last electrons, which only the basis holds in. CCSD(T) is a composite estimate of its basis limit in a vacuum, with ωB97M-V's solvation energy added: Hartree–Fock in quadruple zeta, MP2's correlation extrapolated from triple and quadruple zeta (both by PySCF), and Psi4's DLPNO-CCSD(T) less its local MP2 in triple zeta, with its normal cut-offs, but for a tight one on pairs and looser ones on triples. The bases are jun-cc-pV(n+d)Z for H, B to F and Al to Cl, cc-pwCVnZ for the d block, and aug-cc-pwCVnZ less its highest diffuse shell for the heavier p block, with core potentials from Cu on. The d block's outer cores and the heavier p block's d shells are correlated, and other cores are frozen. On 14 small reactions of ours, the local approximation was 0.014 eV (0.6% of their mean size) from canonical CCSD(T) on average, and at most 0.04 eV (3%), and bound every complex a little too weakly.", "water": "With outer waters, a water molecule's chemical potential is the step from (H₂O)₁₂ to (H₂O)₁₃, by the means of about 16 searches of each. Without them, it's that of one molecule in the continuum, at 55.34 mol/L.", "properties": "Charges, spins and Wiberg's bond orders are of ωB97M-V's orbitals in SMD, in intrinsic atomic orbitals that are built on the free atoms' Hartree–Fock orbitals. The frontier levels are that calculation's too, where the lowest empty one is often a diffuse state, and the dipole is about the centre of mass.", "tests": "Of 464 species that were searched again with twice the starts, 13 came out over 14 kJ/mol lower with outer waters, which is 2.5 powers of ten in a constant, and 13 as much higher. The largest fall was 25 kJ/mol. Of 925 searches of outer waters on ions that had several, 1 ended over 25 kJ/mol above their middle one, or the lower of two. Such a stray is left out, but wouldn't be noticed in a complex with a ligand, which nearly always has only one. In 189 reactions with no outer waters, ωB97M-V/def2-QZVPPD was 2.9 kJ/mol from the main method on average (4.2% of their free energies' mean size). In 189 reactions with no outer waters, ωB97M-V by Psi4 was 0.9 kJ/mol from the main method on average (1.3% of their free energies' mean size).", "runs": "The runs below include those on rival forms, whose warnings needn't apply to the forms that are used."}, "results": [{"model": "with 12 outer waters", "equation": "[Ga(H₂O)₆]³⁺ + C₂H₃N₃ ⇌ [Ga(C₂H₃N₃)(H₂O)₅]³⁺ + H₂O", "known_error": "Against 553 binding constants that were measured, or follow from measured constants, ωB97M-V's values with 12 outer waters were 2.5 powers of ten off on average (50% of their mean size), with a mean error of +1.8. The other methods' average misses were: PBE0-D3(BJ) 3.3, r²SCAN-D4 2.9, CCSD(T) 2.5 (on 131). Between like-charged cases that differ only in the ion or the ligand, the 2741 changes were off by 67% of their measured mean size, and 92% of the 1754 of a power of ten or more had the right sign. Within one oxidation state, the 2708 changes were off by 67% of their measured mean size, and 92% of the 1736 of a power of ten or more had the right sign. The check of ωB97M-V, whose marks were 2 powers of ten, 50% and 85%, was missed. For the 270 with a ligand that we class, like this one, as binding by one donor, the mean error was +0.3, with a standard deviation of 1.9. For the 7 with this ion, the mean error was +3.3, with a standard deviation of 3.2. Too few have this case's charges or this ligand to give an error for those.", "scatter": "Independent searches of one solute's outer waters scatter by about 6 kJ/mol, which here is a standard deviation of about 1.3 in the value.", "log₁₀ K of binding": {"ωB97M-V": -0.9, "PBE0-D3(BJ)": -1.0, "r²SCAN-D4": -1.9, "CCSD(T)": -0.5}, "agreement": "The 4 methods agree in sign, and span 1.4. They share the structures and the model of the water, whose errors aren't in that spread."}, {"model": "with no outer waters", "equation": "[Ga(H₂O)₆]³⁺ + C₂H₃N₃ ⇌ [Ga(C₂H₃N₃)(H₂O)₅]³⁺ + H₂O", "known_error": "Against 553 binding constants that were measured, or follow from measured constants, ωB97M-V's values with no outer waters were 9.3 powers of ten off on average (185% of their mean size), with a mean error of +9.3. The other methods' average misses were: PBE0-D3(BJ) 10.0, r²SCAN-D4 10.1, LC-ωPBE-D3(BJ) 10.4, CCSD(T) 9.1 (on 188). Between like-charged cases that differ only in the ion or the ligand, the 2741 changes were off by 121% of their measured mean size, and 93% of the 1754 of a power of ten or more had the right sign. Within one oxidation state, the 2708 changes were off by 120% of their measured mean size, and 93% of the 1736 of a power of ten or more had the right sign. The check of ωB97M-V, whose marks were 2 powers of ten, 50% and 85%, was missed. For the 270 with a ligand that we class, like this one, as binding by one donor, the mean error was +6.9, with a standard deviation of 5.1. For the 7 with this ion, the mean error was +16.2, with a standard deviation of 8.6. Too few have this case's charges or this ligand to give an error for those.", "log₁₀ K of binding": {"ωB97M-V": 1.4, "PBE0-D3(BJ)": 2.1, "r²SCAN-D4": 1.4, "LC-ωPBE-D3(BJ)": 2.5, "CCSD(T)": 1.9}, "agreement": "The 5 methods agree in sign, and span 1.1, or 79% of ωB97M-V's value. They share the structures and the model of the water, whose errors aren't in that spread.", "in_another_continuum": {"ωB97M-V in C-PCM": 3.7}}], "free_energy's_parts_kJ_per_mol": {"ωB97M-V energy in a vacuum": -222.3, "ωB97M-V SMD solvation": 195.2, "B3LYP-D4 nuclear motion, with spin and symmetry": 19.1, "total with no outer waters": -8.0, "ωB97M-V change to the model with outer waters": 13.4, "total with 12 outer waters": 5.4}, "species": [{"species": "[Ga(H₂O)₆]³⁺", "spin": "singlet", "coordination_number": 6, "shape": "octahedral", "bonds_to_the_centre": [{"donor": "H₂O", "B3LYP-D4_lengths_Å": [1.991, 1.992, 1.993, 1.997, 1.997, 1.997], "ωB97M-V_bond_orders": [0.4, 0.4, 0.4, 0.41, 0.41, 0.41]}], "ωB97M-V_charges_e": {"Ga": 1.45, "H₂O, on average": 0.26}, "most_positive_proton": {"on": "O", "ωB97M-V_charge_e": 0.459, "B3LYP-D4_bond_length_Å": 0.974}, "ωB97M-V_levels_eV": {"highest filled": -13.334, "lowest empty": 0.024}, "ωB97M-V_dipole_D": 5.44, "ωB97M-V_SMD_solvation_energy_kJ_per_mol": -2002.0, "CCSD_T1_diagnostic": 0.0099, "B3LYP-D4_zero_point_energy_kJ_per_mol": 399.4, "symmetry_number": 24, "searched": {"relaxations by the learned potential": 264, "constitutions ranked by DFT": 7, "forms that DFT began to relax": 4}, "its_clusters_with_outer_waters": [{"hydrogen_bonds_given_to_the_outer_waters": 12, "hydrogen_bonds_taken_from_them": 1, "ωB97M-V_charge_on_them_e": 1.03, "B3LYP-D4_bonds_to_the_centre_Å": {"H₂O": [1.981, 1.985, 1.989, 1.994, 2.031, 2.034]}, "ωB97M-V_chemical_potential_less_that_with_no_outer_waters_kJ_per_mol": -91.6}, {"hydrogen_bonds_given_to_the_outer_waters": 12, "hydrogen_bonds_taken_from_them": 2, "ωB97M-V_charge_on_them_e": 1.04, "B3LYP-D4_bonds_to_the_centre_Å": {"H₂O": [1.981, 1.982, 1.991, 1.997, 2.013, 2.026]}, "ωB97M-V_chemical_potential_less_that_with_no_outer_waters_kJ_per_mol": -92.7}, {"hydrogen_bonds_given_to_the_outer_waters": 12, "hydrogen_bonds_taken_from_them": 1, "ωB97M-V_charge_on_them_e": 1.04, "B3LYP-D4_bonds_to_the_centre_Å": {"H₂O": [1.988, 1.988, 1.991, 1.993, 2.008, 2.031]}, "ωB97M-V_chemical_potential_less_that_with_no_outer_waters_kJ_per_mol": -103.5}]}, {"species": "C₂H₃N₃", "spin": "singlet", "the_ligands'_movable_protons_are_on": {"ring N (like atom 1)": 1}, "most_positive_proton": {"on": "N", "ωB97M-V_charge_e": 0.379, "B3LYP-D4_bond_length_Å": 1.021}, "ωB97M-V_most_negative_donor's_charge_e": -0.29, "ωB97M-V_levels_eV": {"highest filled": -9.807, "lowest empty": 1.393}, "ωB97M-V_dipole_D": 6.31, "ωB97M-V_SMD_solvation_energy_kJ_per_mol": -44.7, "CCSD_T1_diagnostic": 0.0121, "B3LYP-D4_zero_point_energy_kJ_per_mol": 155.2, "symmetry_number": 1, "searched": {"relaxations by the learned potential": 132, "constitutions ranked by DFT": 2, "forms that DFT began to relax": 2}, "other_forms": [{"form": "C₂H₃N₃", "spin": "singlet", "the_ligands'_movable_protons_are_on": {"ring N (like atom 2)": 1}, "free_energy_above_it_with_no_outer_waters_kJ_per_mol": {"ωB97M-V": -2.3, "PBE0-D3(BJ)": -2.4, "r²SCAN-D4": -1.6, "LC-ωPBE-D3(BJ)": -3.5}}], "forms_compared_with_outer_waters": {"about": "Each is from its own search, and as DFT left it. Their free energies are by ωB97M-V and the learned potential's vibrations, and are unsure by about 10 kJ/mol. ", "forms": [{"form": "C₂H₃N₃", "spin": "singlet", "the_ligands'_movable_protons_are_on": {"ring N (like atom 1)": 1}, "free_energy_kJ_per_mol": 0}, {"form": "C₂H₃N₃", "spin": "singlet", "the_ligands'_movable_protons_are_on": {"ring N (like atom 2)": 1}, "free_energy_kJ_per_mol": 6}]}, "its_clusters_with_outer_waters": [{"hydrogen_bonds_given_to_the_outer_waters": 1, "hydrogen_bonds_taken_from_them": 2, "ωB97M-V_charge_on_them_e": -0.08, "ωB97M-V_chemical_potential_less_that_with_no_outer_waters_kJ_per_mol": 9.2}, {"hydrogen_bonds_given_to_the_outer_waters": 1, "hydrogen_bonds_taken_from_them": 2, "ωB97M-V_charge_on_them_e": -0.08, "ωB97M-V_chemical_potential_less_that_with_no_outer_waters_kJ_per_mol": 14.7}, {"hydrogen_bonds_given_to_the_outer_waters": 1, "hydrogen_bonds_taken_from_them": 3, "ωB97M-V_charge_on_them_e": -0.08, "ωB97M-V_chemical_potential_less_that_with_no_outer_waters_kJ_per_mol": 14.5}]}, {"species": "[Ga(C₂H₃N₃)(H₂O)₅]³⁺", "spin": "singlet", "coordination_number": 6, "shape": "octahedral", "opposite_each_other": ["H₂O and H₂O", "H₂O and H₂O", "H₂O and ring N (like atom 1) of C₂H₃N₃"], "bonds_to_the_centre": [{"donor": "ring N (like atom 1) of C₂H₃N₃", "B3LYP-D4_lengths_Å": [2.016], "ωB97M-V_bond_orders": [0.46]}, {"donor": "H₂O", "B3LYP-D4_lengths_Å": [2.001, 2.008, 2.01, 2.017, 2.018], "ωB97M-V_bond_orders": [0.4, 0.4, 0.39, 0.39, 0.39]}], "ωB97M-V_charges_e": {"Ga": 1.39, "C₂H₃N₃": 0.36, "H₂O, on average": 0.25}, "the_ligands'_movable_protons_are_on": {"ring N (like atom 1)": 1}, "most_positive_proton": {"on": "O", "ωB97M-V_charge_e": 0.459, "B3LYP-D4_bond_length_Å": 0.974}, "ωB97M-V_levels_eV": {"highest filled": -10.753, "lowest empty": 0.151}, "ωB97M-V_dipole_D": 9.34, "ωB97M-V_SMD_solvation_energy_kJ_per_mol": -1820.7, "CCSD_T1_diagnostic": 0.0104, "B3LYP-D4_zero_point_energy_kJ_per_mol": 497.5, "symmetry_number": 4, "searched": {"relaxations by the learned potential": 176, "constitutions ranked by DFT": 11, "forms that DFT began to relax": 9}, "B3LYP-D4_harmonic_wavenumbers_cm⁻¹": "39 71 88 100 106 135 151 159 168 178 189 206 222 224 232 245 246 256 344 374 416 425 432 487 498 500 517 542 648 722 729 744 756 758 768 781 823 921 976 1010 1102 1118 1211 1254 1350 1421 1479 1567 1572 1588 1597 1600 1606 3292 3307 3549 3652 3705 3708 3711 3716 3759 3778 3778 3783 3785", "B3LYP-D4_atoms_Å": "Ga 0.000 0.000 0.000; C 3.626 1.886 -0.888; C 2.315 1.615 -1.220; N 1.832 0.806 -0.239; N 2.751 0.567 0.666; N 3.822 1.217 0.271; H 4.402 2.479 -1.366; H 1.713 1.936 -2.065; O -0.778 1.786 0.496; O -1.832 -0.795 0.284; O 0.659 -1.823 -0.559; O -0.492 0.389 -1.900; O 0.438 -0.350 1.928; H 4.674 1.174 0.836; H -1.564 2.082 0.003; H -0.972 1.922 1.441; H -1.878 -1.760 0.406; H -2.381 -0.395 0.982; H 0.841 -2.456 0.160; H 0.121 -2.296 -1.220; H -1.427 0.252 -2.136; H 0.039 -0.035 -2.599; H 0.082 -1.170 2.316; H 1.393 -0.319 2.136", "its_clusters_with_outer_waters": [{"hydrogen_bonds_given_to_the_outer_waters": 10, "hydrogen_bonds_taken_from_them": 0, "ωB97M-V_charge_on_them_e": 0.89, "B3LYP-D4_bonds_to_the_centre_Å": {"ring N (like atom 1) of C₂H₃N₃": [2.046], "H₂O": [1.988, 2.0, 2.009, 2.019, 2.021]}, "ωB97M-V_chemical_potential_less_that_with_no_outer_waters_kJ_per_mol": -78.7}], "the_first_cluster's_B3LYP-D4_atoms_Å": "Ga 0.000 0.000 0.000; C 3.460 1.441 -1.922; C 2.086 1.315 -1.879; N 1.803 0.601 -0.760; N 2.906 0.287 -0.121; N 3.899 0.792 -0.821; H 4.132 1.925 -2.626; H 1.314 1.674 -2.552; O -0.394 1.878 0.566; O -1.693 -0.614 0.843; O 0.424 -1.882 -0.602; O -0.883 0.345 -1.783; O 0.927 -0.304 1.756; H 4.898 0.657 -0.490; H -1.119 2.293 0.038; H -0.650 1.962 1.542; H -2.046 -1.494 0.542; H -2.474 0.022 0.830; H 0.273 -2.599 0.082; H -0.129 -2.147 -1.377; H -1.572 1.061 -1.728; H -1.310 -0.472 -2.151; H 0.569 -1.005 2.373; H 1.890 -0.427 1.672; O -6.035 -0.533 0.377; H -6.164 -0.738 -0.562; H -5.982 -1.400 0.809; O 6.428 0.415 0.065; H 7.034 1.118 -0.216; H 6.805 -0.419 -0.312; O -1.620 -2.158 -2.383; H -2.160 -2.579 -1.675; H -1.789 -2.641 -3.206; O 7.417 -1.912 -1.009; H 6.730 -2.591 -1.095; H 8.103 -2.328 -0.463; O -3.753 2.351 3.145; H -4.026 3.302 3.077; H -4.231 1.991 3.908; O -4.464 4.971 2.925; H -3.700 5.562 3.021; H -4.833 5.189 2.054; O -0.187 -3.766 1.168; H -0.130 -3.332 2.051; H 0.330 -4.584 1.225; O -1.028 2.091 3.088; H -0.788 1.267 3.539; H -2.012 2.162 3.175; O -2.565 -3.025 0.029; H -1.838 -3.538 0.450; H -3.396 -3.378 0.382; O -3.785 0.976 0.796; H -4.610 0.449 0.661; H -3.878 1.459 1.654; O -2.491 2.337 -1.091; H -3.153 1.935 -0.469; H -2.921 3.073 -1.551; O -0.071 -2.155 3.382; H -0.939 -1.911 3.743; H 0.477 -2.377 4.153"}], "run_times": ["a search by a learned potential (OrbMol-v2, with a cheap continuum), with single points by B3LYP-D4 in C-PCM water in PySCF, 3 runs (3 to 22 atoms): 18 to 231 s each on 8 vCPUs (AMD EPYC).", "relaxation of the likeliest forms by B3LYP-D4 in C-PCM water, in PySCF, 2 runs (19 to 24 atoms): 287 to 866 s each on 8 vCPUs (AMD EPYC, Intel Xeon).", "a search by a learned potential (OrbMol-v2, with a cheap continuum), with single points and forces by B3LYP-D4 in C-PCM water in PySCF, 2 runs (22 to 24 atoms): 124 to 570 s each on 8 vCPUs (AMD EPYC, Intel Xeon).", "relaxation of the likeliest forms by B3LYP-D4 in C-PCM water, in PySCF, 2 runs (3 to 8 atoms): 17 to 45 s each on 4 vCPUs (AMD EPYC).", "vibrations by B3LYP-D4 in C-PCM water, in PySCF, 3 runs (3 to 8 atoms): 5 to 70 s each on 4 vCPUs (AMD EPYC).", "def2-TZVPD single points in PySCF, in four functionals in SMD water, and in ωB97M-V also in C-PCM and a vacuum, 9 runs (3 to 24 atoms): 11 to 1,263 s each on 4 vCPUs (AMD EPYC, Intel Xeon).", "vibrations by B3LYP-D4 in C-PCM water, in PySCF, 2 runs (19 to 24 atoms): 291 to 793 s each on 16 vCPUs (Intel Xeon).", "a search of outer waters by a learned potential (OrbMol-v2, with a cheap continuum), 10 runs (44 to 60 atoms): 517 to 1,657 s each on 32 vCPUs (AMD EPYC, Intel Xeon).", "relaxation with outer waters by B3LYP-D4 in C-PCM water, in PySCF, 10 runs (44 to 60 atoms): 475 to 1,755 s each on 16 vCPUs (AMD EPYC, Intel Xeon).", "vibrations with outer waters by B3LYP-D4 in C-PCM water, in PySCF, 12 runs (44 to 60 atoms): 1,538 to 2,632 s each on 32 vCPUs (AMD EPYC, Intel Xeon).", "def2-TZVPD single points in PySCF, in three functionals in SMD water, 9 runs (44 to 55 atoms): 438 to 1,044 s each on 16 vCPUs (AMD EPYC, Intel Xeon).", "def2-TZVPD single points in PySCF, in three functionals in SMD water (60 atoms): 950 s on 32 vCPUs (AMD EPYC)."]}